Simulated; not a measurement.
{"formula": "La2Au5Zn5", "space_group": "Pmmm", "property": "optical response and colour of a metal", "method": {"name": "r²SCAN", "program": "dft", "known_error": "In our tests on 21 metals, its reflectance near 633 nm missed the measured one by 4 percentage points in the median, but by 19 to 28 in copper, TiN and AuAl₂, and in an earlier test by 38 in VN."}, "notes": ["The spectrum is that of independent particles, without local fields or spin–orbit coupling. The free electrons' damping isn't calculated, but taken as 0.1 eV. The transitions between bands are smeared by 0.1 eV, and their lifetimes, which would smooth peaks and dips, are left out.", "A reflectance is a flat surface's at normal incidence, and the colour is that of its mirror reflection in daylight. They and ε are means over polarisations. The film is free-standing and has that mean ε, and the sunlight is AM1.5G. The sphere is far smaller than the wavelength, and a value for a range is a mean over photon energy.", "r²SCAN puts the filled d bands of Au too high, so any transitions from them begin too low, in a true metal by some tenths of an eV. r²SCAN misplaces the f levels of La, so the transitions from or to them are unreliable.", "The lowest plasmon is taken as the first energy at which ε₁ rises through zero with an ε₂ under 2, or under 5 if that zero is sharp. The strongest peak of energy loss can lie far higher. Over 8 eV ε₁ often grazes zero, so the plasmon can be many eV wide, and another zero could have counted. Its energy hasn't been tested against measurement."], "values": {"unscreened_plasma_energy_of_free_electrons_eV": 4.82, "least_unscreened_plasma_energy_over_polarisations_eV": 4.29, "polarisation_of_plasmon_and_onset": "along a", "lowest_plasmon_eV": 10.45, "interband_onset_eV": null, "reflectance_percent": {"450 nm": 50, "550 nm": 66, "633 nm": 67, "650 nm": 67}, "permittivity_at_633_nm": {"ε1": -11, "ε2": 16}, "interband_ε2": {"0.5 eV": 97, "0.75 eV": 62, "1 eV": 31, "1.25 eV": 23, "1.5 eV": 18, "2 eV": 15, "3 eV": 6.2, "5 eV": 7.3}, "plasmonic_quality_−ε1/ε2_at_633_nm": 0.72, "colour_CIELAB": {"L*": 85, "a*": -3, "b*": 14, "C*": 14}, "sunlight_absorbed_by_an_opaque_piece_percent": 32, "daylight_through_a_10_nm_film_percent": 34, "width_of_hyperbolic_range_eV": 0.0, "absorption_of_a_small_sphere_in_water_um2_per_um3": {"400 to 700 nm": 28, "700 to 1350 nm": 4.6}, "mean_interband_ε2_from_800_to_2500_nm": 42}, "structure": {"cell": {"a": 4.459, "b": 5.412, "c": 9.679}, "sites": [["La", "1a", 0, 0, 0], ["La", "1g", 0, 0.5, 0.5], ["Au", "1d", 0.5, 0, 0.5], ["Au", "2q", 0, 0, 0.3186], ["Au", "2r", 0, 0.5, 0.1666], ["Zn", "1f", 0.5, 0.5, 0], ["Zn", "4v", 0.5, 0.2517, 0.2493]], "relaxed_in": "r²SCAN", "starting_structure": "a calculated one from the Alexandria database"}, "ground_state": {"method": "r²SCAN", "program": "dft", "energy_above_hull_meV_per_atom": 30, "magnetic_order": "none"}, "notes_on_the_results": {"notes": ["The free electrons' plasma energy is 4.82 eV (5.7 along a, 4.3 along b and 4.3 along c). The plasmon is given for light polarised along a, where the crystal conducts best. That polarisation's ε₁ first rises through zero at 3.22 eV, but with an ε₂ of 5.4 that is too damped to count as a plasmon. The lowest zero that is sharp, or has little loss, is the plasmon at 10.45 eV.", "Up to 8 eV, the mean ε₂ of the transitions between bands has a local peak of 9.5 at 4.1 eV. For light polarised along a, the ε₂ of the transitions between bands is already over 1 at 0.3 eV, the lowest energy that is looked at, so no onset is given. A clear window, in which it stays under 1 just above the plasmon, is looked for only where the plasmon lies under 5 eV.", "At 633 nm, by axis, ε is −16 + 14i along a, −8.4 + 16i along b and −9.6 + 17i along c. Depending on the polarisation, it reflects 75% along a, 63% along b and 64% along c, a contrast of 12 points.", "Between 0.5 and 5 eV, a small sphere of it in water absorbs with its most prominent peak at 2.90 eV, where its cross-section for each volume is 48 μm² per μm³ and ε is −3.3 + 5.0i for the polarisation that absorbs most. By 5 eV that cross-section has risen further, to 73. The sphere's plasmon needs ε₁ near −3.5 and a small ε₂.", "From 3.27 eV to 4.15 eV, ε₁ is negative for one polarisation and positive for another, and that is the widest of several such stretches. But to count as hyperbolic it has to be larger in size than ε₂ in both, and no such range is 0.05 eV wide. Within that stretch it comes nearest at 3.72 eV, where ε is 1.7 + 8.5i along a, 1.3 + 8.4i along b and −1.0 + 9.2i along c."]}, "run_times": {"this_property": ["r²SCAN single point with independent-particle optics (12 atoms, 252 k-points, 126-point k-mesh for the optics, 183 bands, k·p interpolation between the k-points): 2.5 min on 4 vCPUs (AMD EPYC)."]}}